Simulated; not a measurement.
{"formula": "Ca2TiRuO6", "space_group": "P2_1/c", "property": "electric field gradients and quadrupole couplings", "method": {"name": "r²SCAN", "program": "dft", "known_error": "In our tests on 74 crystals, none a known magnet or with a U, 83 quadrupole couplings lay typically 10% from the measured ones, but small ones can be far off, and in four salts with nearly degenerate d orbitals Fe's Mössbauer splittings were mostly 1.6 to 3 times too large."}, "notes": ["The gradients are for atoms at rest. Vzz is the tensor's principal value of largest size. A coupling is the size of eQVzz/h, for the isotope's tabulated quadrupole moment Q (Stone, IAEA, INDC(NDS)-0833, 2021). A site's number counts its element's sites in the structure's order.", "The gradients are those of the magnetic state, whose order, uneven filling of the orbitals or slight distortion can give a site a gradient or an asymmetry that the structure's symmetry forbids. Where it makes a site's atoms differ, the largest is given. An NQR line leaves out the hyperfine field of that order, which would split it.", "The remaining notes are on the crystal's structure and ground state.", "Without a U, r²SCAN can turn an insulating oxide or halide with moments into a metal.", "r²SCAN can give a metal moments that are too large, or that the real one lacks, and can choose the wrong order."], "caution": "Some of these results are doubtful; see the notes after them.", "structure": {"cell": {"a": 5.37, "b": 5.474, "c": 9.335, "beta": 125}, "sites": [["Ca", "4e", 0.2607, 0.048, 0.7505], ["Ti", "2a", 0, 0, 0], ["Ru", "2d", 0.5, 0, 0.5], ["O", "4e", 0.1682, 0.0189, 0.2482], ["O", "4e", 0.2454, 0.7095, 0.0419], ["O", "4e", 0.3348, 0.206, 0.0416]], "relaxed_in": "r²SCAN", "starting_structure": "a calculated one from the Materials Project"}, "values": {"sites": {"Ca": {"Vzz_1e21_V_per_m2": -1.97, "asymmetry": 0.47, "isotope": "43Ca", "quadrupole_coupling_size_MHz": 1.95, "highest_NQR_line_MHz": 0.407}, "Ti": {"Vzz_1e21_V_per_m2": -0.69, "asymmetry": 0.68, "Vzz_axis": "at 22° to its shortest bond (to O)", "isotope": "49Ti", "quadrupole_coupling_size_MHz": 4.15, "highest_NQR_line_MHz": 0.845}, "Ru": {"Vzz_1e21_V_per_m2": -2.58, "asymmetry": 0.26, "isotope": "101Ru", "quadrupole_coupling_size_MHz": 28.7, "highest_NQR_line_MHz": 8.5}, "O1": {"Vzz_1e21_V_per_m2": 6.01, "asymmetry": 0.07, "isotope": "17O", "quadrupole_coupling_size_MHz": 3.72, "highest_NQR_line_MHz": 1.12}, "O2": {"Vzz_1e21_V_per_m2": 6.02, "asymmetry": 0.24, "isotope": "17O", "quadrupole_coupling_size_MHz": 3.72, "highest_NQR_line_MHz": 1.1}, "O3": {"Vzz_1e21_V_per_m2": 6.01, "asymmetry": 0.23, "isotope": "17O", "quadrupole_coupling_size_MHz": 3.72, "highest_NQR_line_MHz": 1.1}}}, "ground_state": {"method": "r²SCAN", "program": "dft", "energy_above_hull_meV_per_atom": 5, "magnetic_order": "ferromagnetic"}, "notes_on_the_results": {"notes": ["At Ca, Ru, O1, O2 and O3, a coarser mesh of k-points may change the gradient by up to a quarter, or by 0.04 × 10²¹ V/m² where it is small.", "The remaining notes are on the crystal's structure and ground state.", "The gap depends on the magnetic order: on the k-points of the final runs in r²SCAN, an order with opposed spins at +18.8 meV per Ru has a gap of about 0.4 eV, where the given order has none.", "The ground state leaves out spin–orbit coupling, which is strong on Ru, and can change or remove the moments, and with them the order and any gap."]}, "run_times": {"this_property": ["r²SCAN single point with electric field gradients, 2 runs (20 atoms, spin-polarised): 50 s (392 k-points) and 94 s (840 k-points) on 16 vCPUs (AMD EPYC)."]}}